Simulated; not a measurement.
{"title": "First ligand exchange, on hydroxylated monoclinic HfO₂(-111), with 2.3 terminal OH and 2.3 bridging OH per nm²: FeCp₂ binds at O–H and loses Cp as CpH", "sort": "first ligand exchange", "process": "Steps of this sort occur in a precursor's half-cycle of atomic layer deposition. These molecules and this surface are one of many combinations that were calculated for comparison, and need not be a working process.", "equation": "O–H* + FeCp₂ → O–Fe(C₅H₅)* + CpH", "notation": "A star marks what is bound to the surface. Cp is cyclopentadienyl.", "surface": "hydroxylated monoclinic HfO₂(-111), with 2.3 terminal OH and 2.3 bridging OH per nm²", "molecules": ["FeCp₂, bis(cyclopentadienyl)iron", "CpH, cyclopentadiene"], "series": [{"series": "on several surfaces: FeCp₂ binds at X–H and loses Cp as CpH", "what_changes": "the surface", "here": "hydroxylated monoclinic HfO₂(-111), with 2.3 terminal OH and 2.3 bridging OH per nm²"}, {"series": "on hydroxylated monoclinic HfO₂(-111), with 2.3 terminal OH and 2.3 bridging OH per nm²: M(C₅H₅)₂ binds at O–H and loses Cp as CpH", "what_changes": "the central atom M", "here": "Fe"}, {"series": "on hydroxylated monoclinic HfO₂(-111), with 2.3 terminal OH and 2.3 bridging OH per nm²: FeL₂ binds at O–H and loses L as HL", "what_changes": "the ligand L", "here": "Cp"}], "method": {"slab": "The slab was cut from the bulk crystal, with 3 trilayers, of which the lowest is held. Water was split on it, at places that were sought with the learned potential PET-MAD and ranked in r²SCAN+rVV10. Its back has the same ending, which is held too. The cell has r²SCAN+rVV10's own lattice constants. A terminal OH can lean over to bridge two Hf at almost no change of energy, so an adsorbate can move it. On the like face of ZrO₂ every OH is bridging. For this record DFT relaxed all but the 45 held atoms of the slab's 126 (Hf₃₆H₁₂O₇₈), in a periodic cell of 11.87 by 12.09 Å at 114° (1.31 nm²) that is 30 Å high.", "dft": "Plane-wave PAW DFT in our DFT code, with a cutoff of 540 eV (around which the plane waves fade out), the Γ point alone, Gaussian smearing of 0.01 eV and a dipole correction. Each gas is one molecule in a box, at the same cutoff. Structures were converged on r²SCAN+rVV10's own forces, to 0.03 eV/Å unless a doubt says otherwise, by our optimiser, in which a learned potential only chooses the next point. Each energy is then a single point with a search for lower electronic states, magnetic ones included. The values in HSE06-D3(BJ), rev-vdW-DF2, RPBE and ωB97M-V are such single points on r²SCAN+rVV10's structures, and not those methods' own minima or saddles. RPBE has no dispersion term, so can put a state that dispersion binds, as it does a large adsorbed molecule, far too high.", "search": "Paths were searched with the potential PET-MAD (PET-MAD-S 1.6, learned from r²SCAN without spin), with D3(BJ) added. From 26 choices of reacting atoms it relaxed 224 poses with the bonds half made, tried to climb from 32 of them to saddles, and drove the bonds from 20 other starts, and found 34 paths, repeats included. The choices were of these sorts: at an OH bonded to one Hf, with that group's own hydrogen; at an OH bonded to two Hf, with that group's own hydrogen; at an OH bonded to two Hf, with the proton of a neighbour, an OH bonded to one Hf; at an OH bonded to one Hf, with the proton of a neighbour, an OH bonded to two Hf; at an O atom bonded to three Hf, with the proton of a neighbour, an OH bonded to two Hf; at an O atom bonded to three Hf, with the proton of a neighbour, an OH bonded to one Hf; at an OH bonded to one Hf, with that group's own hydrogen, from a start that also touches an O atom bonded to three Hf; at an OH bonded to two Hf, with that group's own hydrogen, from a start that also touches an OH bonded to one Hf; and 2 more. A second learned potential made 184 further searches for saddles and relaxed 200 poses of the adsorbed gas. The path that is given began as the second potential's proposal. 8 of the lowest paths were then tried in DFT. The record gives one that runs downhill from the gas if there is one, and otherwise the lowest, preferring those without side reactions. Each saddle has a negative curvature in DFT, and was followed down on both sides. A lower path, or another reaction altogether, may exist. Any barrier between the gas and the path's start wasn't searched for in DFT.", "zero_point_terms": "They are harmonic, from the vibrations of 14 atoms at and around the reacting bonds, with all the others held. Each is for r²SCAN+rVV10's own states, and needn't suit a method whose value is between others. None is given for a value whose free molecule isn't wholly among those atoms.", "warnings": "The optimiser's points go through the program's interface for dynamics, which can warn of a trajectory's energy whenever the search jumps to an unrelated structure. A real change of electronic state at a given structure shows against its single point, and is then listed as a doubt."}, "known_errors": ["This sort of step missed our check against measurements. Against 4 measured apparent activation energies, of silanes with silica's OH and of water with Al–CH₃, with zero-point terms added, r²SCAN+rVV10 was off by 0.27 eV on average (31% of their mean size), and too low in 2. On the same structures the error was 0.26 eV (30%) in HSE06-D3(BJ), 0.28 eV (33%) in rev-vdW-DF2, 0.48 eV (56%) in RPBE. Of 5 differences over 0.3 eV between those cases, r²SCAN+rVV10 had the right sign in 3, and was off by 0.45 eV (55%) on average. One reference was measured in supercritical CO₂, and one is our slope through two measured rates. No barrier of a metal precursor, or on a nitride, was checked. As a rough test of energies, one molecule's ligand exchanges in r²SCAN+rVV10 released this share of a whole cycle's measured heat, which includes the film's condensation: 72% for Al₂O₃.", "In 97 random steps of this kind, searched with one potential, a second search with twice the tries found a path more than 0.1 eV lower, or one with no barrier, in 16, where barriers averaged 0.9 eV. Three slower ones hadn't ended, and neither search can find a mechanism that wasn't among its routes.", "On our structures, mostly of non-metals, VASP's single points repeated 133 of r²SCAN+rVV10's barriers to 0.008 eV on average (1% of their mean size), and 159 reaction energies to 0.012 eV (1%). A finer k-mesh moved such values by under 0.01 eV on average (under 1%), and by 0.17 eV at most.", "Energies are electronic ones, extrapolated to no smearing, with no zero-point, thermal or entropy terms and no spin–orbit coupling. They hold for this slab and coverage, and the slab's size wasn't varied for this case."], "doubts": ["Some of these results are doubtful; see the notes after them."], "reacting_bonds": {"site_and_mechanism": "at an OH bonded to one Hf, with that group's own hydrogen", "bonds_to_form": ["H124–C128", "Fe127–O121"], "bonds_to_break": ["O121–H124"], "bonds_free_to_break_or_stay": ["Fe127–C128", "Fe127–C129", "Fe127–C130", "Fe127–C131", "Fe127–C132"]}, "outcome": "Two saddles were found on the path.", "values": [{"quantity": "barrier", "definition": "The energy of saddle 2 less that of the adsorbed complex. It's the path's largest rise from a minimum to a later saddle. The path itself starts 0.19 eV above the latter, and no barrier between those two was calculated. In HSE06-D3(BJ), another of the path's saddles or minima gives a larger value, which is the one given.", "eV": {"r²SCAN+rVV10": 2.09, "HSE06-D3(BJ)": 1.9, "rev-vdW-DF2": 2.43, "RPBE": 2.62, "ωB97M-V": 2.04}, "agreement": "The slab's 4 methods with dispersion span 0.53 eV, or 25% of r²SCAN+rVV10's value.", "zero_point_term_to_add_eV": {"r²SCAN+rVV10": -0.18}}, {"quantity": "saddle's energy from the gas", "definition": "The energy of saddle 2 less that of the reactants apart. It's negative where the saddle lies below the gas's level. In HSE06-D3(BJ), another of the path's saddles or minima gives a larger value, which is the one given.", "eV": {"r²SCAN+rVV10": 1.23, "HSE06-D3(BJ)": 0.97, "rev-vdW-DF2": 1.76, "RPBE": 2.94, "ωB97M-V": 1.15}, "agreement": "The slab's 4 methods with dispersion agree on the sign, and span 0.79 eV, or 64% of r²SCAN+rVV10's value. RPBE, without dispersion, has the same sign as r²SCAN+rVV10."}, {"quantity": "reverse barrier", "definition": "The energy of saddle 2 less that of the path's end. It's the largest such rise on the way back from the path's end. In HSE06-D3(BJ), another of the path's saddles or minima gives a larger value, which is the one given.", "eV": {"r²SCAN+rVV10": 0.57, "HSE06-D3(BJ)": 0.53, "rev-vdW-DF2": 0.52, "RPBE": 0.67, "ωB97M-V": 0.49}, "agreement": "The slab's 4 methods with dispersion span 0.08 eV, or 14% of r²SCAN+rVV10's value.", "zero_point_term_to_add_eV": {"r²SCAN+rVV10": -0.15}}, {"quantity": "largest rise", "definition": "Each method's own largest rise from one state to a later one, between the reactants and the products, among the states that it calculated. In r²SCAN+rVV10 it's from the adsorbed complex to saddle 2.", "eV": {"r²SCAN+rVV10": 2.09, "HSE06-D3(BJ)": 1.9, "rev-vdW-DF2": 2.43, "RPBE": 2.94, "ωB97M-V": 2.04}, "agreement": "The slab's 4 methods with dispersion span 0.53 eV, or 25% of r²SCAN+rVV10's value.", "zero_point_term_to_add_eV": {"r²SCAN+rVV10": -0.18}}, {"quantity": "adsorption energy", "definition": "The energy of the adsorbed complex less that of the reactants apart. It's negative where the gas binds, before it reacts. Only places near the reacting sites were searched.", "eV": {"r²SCAN+rVV10": -0.86, "HSE06-D3(BJ)": -0.93, "rev-vdW-DF2": -0.67, "RPBE": 0.32, "ωB97M-V": -0.89}, "agreement": "The slab's 4 methods with dispersion agree on the sign, and span 0.26 eV, or 30% of r²SCAN+rVV10's value. RPBE, without dispersion, has the opposite sign to r²SCAN+rVV10."}, {"quantity": "reaction energy", "definition": "The energy of the products apart less that of the reactants apart. It's negative where the step releases energy. The surface after was relaxed from this path's end, and may not be in its lowest form.", "eV": {"r²SCAN+rVV10": 0.79, "HSE06-D3(BJ)": 0.07, "rev-vdW-DF2": 1.73, "RPBE": 1.95, "ωB97M-V": 0.29}, "agreement": "The slab's 4 methods with dispersion agree on the sign, and span 1.66 eV, or 210% of r²SCAN+rVV10's value. RPBE, without dispersion, has the same sign as r²SCAN+rVV10."}, {"quantity": "reaction energy to the lowest product found", "definition": "The same equation's energy, to the lowest product of a separate search over sites and conformers, which a learned potential proposed and DFT relaxed. No path to that product was calculated. This case's series take this value. Its route or site, before it relaxed: at an OH bonded to one Hf, with that group's own hydrogen. In it O121 is bonded to Fe127 and Hf97; Fe127 is bonded to O121, O109, C128, C129, C132, C131 and C130. Its total moment in r²SCAN+rVV10 is 2.0 μB, unlike that of the surface after the step. It's the lower of the two in r²SCAN+rVV10, but in HSE06-D3(BJ) and ωB97M-V the product of the plain reaction energy lies lower.", "eV": {"r²SCAN+rVV10": 0.68, "HSE06-D3(BJ)": 0.42, "rev-vdW-DF2": 1.23, "RPBE": 1.7, "ωB97M-V": 0.6}, "agreement": "The slab's 4 methods with dispersion agree on the sign, and span 0.81 eV, or 119% of r²SCAN+rVV10's value. RPBE, without dispersion, has the same sign as r²SCAN+rVV10."}, {"quantity": "reaction energy before anything leaves", "definition": "The energy of the path's end less that of the reactants apart.", "eV": {"r²SCAN+rVV10": 0.66, "HSE06-D3(BJ)": 0.43, "rev-vdW-DF2": 1.23, "RPBE": 2.28, "ωB97M-V": 0.66}, "agreement": "The slab's 4 methods with dispersion agree on the sign, and span 0.80 eV, or 121% of r²SCAN+rVV10's value. RPBE, without dispersion, has the same sign as r²SCAN+rVV10."}, {"quantity": "desorption energy of what leaves", "definition": "The energy of the products apart less that of the path's end. It includes the surface's relaxation afterwards, and no barrier to it was searched for.", "eV": {"r²SCAN+rVV10": 0.12, "HSE06-D3(BJ)": -0.36, "rev-vdW-DF2": 0.49, "RPBE": -0.32, "ωB97M-V": -0.37}, "agreement": "The slab's 4 methods with dispersion disagree on the sign, and span 0.86 eV, or 717% of r²SCAN+rVV10's value. RPBE, without dispersion, has the opposite sign to r²SCAN+rVV10.", "zero_point_term_to_add_eV": {"r²SCAN+rVV10": -0.07}}], "rate_constants": {"about": "log₁₀ of rates in s⁻¹ over one saddle at one site, by harmonic transition-state theory. Each takes its method's energies, and r²SCAN+rVV10's quantum vibrations of the atoms that the zero-point terms cover, with those under 50 cm⁻¹ raised to that. The spread is that of the methods with dispersion. It isn't the whole error, since tunnelling, other paths, anharmonic motion and the other atoms' entropy are left out. None is given where a barrier is too low for the theory, or from a molecule that the method binds by under 3kT. They haven't been checked against measurements, and aren't rates of growth or etching.", "tables": [{"of": "From the adsorbed complex over saddle 2. The molecule can desorb instead, so this doesn't rank gases by how readily they react. In HSE06-D3(BJ) another saddle or minimum gives a larger rise, so there the step is probably slower.", "rates": [{"celsius": 100, "log10_per_second": {"r²SCAN+rVV10": -12.7, "HSE06-D3(BJ)": -9.1, "rev-vdW-DF2": -17.3, "RPBE": null, "ωB97M-V": -12.0}, "spread_in_decades": 8.2}, {"celsius": 200, "log10_per_second": {"r²SCAN+rVV10": -7.2, "HSE06-D3(BJ)": -4.4, "rev-vdW-DF2": -10.8, "RPBE": null, "ωB97M-V": -6.6}, "spread_in_decades": 6.4}, {"celsius": 300, "log10_per_second": {"r²SCAN+rVV10": -3.6, "HSE06-D3(BJ)": -1.2, "rev-vdW-DF2": -6.5, "RPBE": null, "ωB97M-V": -3.1}, "spread_in_decades": 5.3}, {"celsius": 400, "log10_per_second": {"r²SCAN+rVV10": -1.0, "HSE06-D3(BJ)": 0.9, "rev-vdW-DF2": -3.6, "RPBE": null, "ωB97M-V": -0.6}, "spread_in_decades": 4.5}]}, {"of": "Backwards from the path's end over saddle 2. The molecule can desorb instead, so this doesn't rank gases by how readily they react. In HSE06-D3(BJ) another saddle or minimum gives a larger rise, so there the step is probably slower.", "rates": [{"celsius": 100, "log10_per_second": {"r²SCAN+rVV10": null, "HSE06-D3(BJ)": null, "rev-vdW-DF2": 8.0, "RPBE": null, "ωB97M-V": null}}, {"celsius": 200, "log10_per_second": {"r²SCAN+rVV10": null, "HSE06-D3(BJ)": null, "rev-vdW-DF2": 9.1, "RPBE": null, "ωB97M-V": null}}, {"celsius": 300, "log10_per_second": {"r²SCAN+rVV10": null, "HSE06-D3(BJ)": null, "rev-vdW-DF2": 9.9, "RPBE": null, "ωB97M-V": null}}, {"celsius": 400, "log10_per_second": {"r²SCAN+rVV10": null, "HSE06-D3(BJ)": null, "rev-vdW-DF2": 10.4, "RPBE": null, "ωB97M-V": null}}]}]}, "notes": ["rev-vdW-DF2's values are less sure, since the program warned of saddle 1 and saddle 2 (unconfirmed state, changed spin).", "In rev-vdW-DF2 the atoms' moments differ much from r²SCAN+rVV10's in saddle 2.", "RPBE's values are less sure, since the program warned of saddle 2 (changed spin).", "In RPBE the atoms' moments differ much from r²SCAN+rVV10's in saddle 2."], "states": {"about": "All of these are r²SCAN+rVV10's, unless a key names another method. An atom's number is its place in the cell, and a bonded neighbour is any atom within about 1.3 times the sum of the covalent radii, which at a saddle can be a mere contact. Energies count from the surface before the step, with any arriving gas far away. An imaginary wavenumber is from DFT's curvature along a direction that the optimiser's model gave, so its size is a lower limit. Stiff vibrations are the harmonic ones above 1300 cm⁻¹, of the atoms around the reacting bonds alone. Atoms' moments are Hirshfeld's. A slab's gap and edges are those of the whole thin slab at its k-points, surface states and underside included, so they aren't the material's own. Where a molecule has no bound empty level, its LUMO is a state of its box. The dipole is the whole cell's, and is positive where its positive end is on top.", "in_order": [{"state": "the surface before the step", "is": "a minimum", "lengths_Å": {"O121–H124": 0.96}, "stiff_vibrations_per_cm": [3840], "bonded_neighbours_Å": {"O121": "H124 0.96, Hf97 2.03", "H124": "O121 0.96"}, "bader_charges_e": {"O121": -1.25, "H124": 0.57}, "gap_eV": {"r²SCAN+rVV10": 4.86, "HSE06-D3(BJ)": 5.98}, "band_edges_from_the_vacuum_eV": {"r²SCAN+rVV10": {"highest_filled": -7.01, "lowest_empty": -2.15}, "HSE06-D3(BJ)": {"highest_filled": -7.74, "lowest_empty": -1.76}}, "dipole_e_Å": 0.01}, {"state": "the arriving gas", "is": "a molecule of FeC₁₀H₁₀", "lengths_Å": {"Fe127–C128": 2.03, "Fe127–C129": 2.03, "Fe127–C130": 2.03, "Fe127–C131": 2.03, "Fe127–C132": 2.03}, "bonded_neighbours_Å": {"Fe127": "10 C at 2.03 to 2.03", "C128": "H133 1.08, C129 1.43, C132 1.43, Fe127 2.03", "C129": "H134 1.08, C130 1.43, C128 1.43, Fe127 2.03", "C130": "H135 1.08, C129 1.43, C131 1.43, Fe127 2.03", "C131": "H136 1.08, C130 1.43, C132 1.43, Fe127 2.03", "C132": "H137 1.08, C128 1.43, C131 1.43, Fe127 2.03"}, "bader_charges_e": {"Fe127": 0.83, "C128": -0.12, "C129": -0.12, "C130": -0.12, "C131": -0.12, "C132": -0.12}, "homo_lumo_gap_eV": {"r²SCAN+rVV10": 3.41, "HSE06-D3(BJ)": 5.03}}, {"state": "the adsorbed complex", "is": "a minimum off the path, the lowest that was found with the gas whole, which may lie at another site", "energy_eV": -0.86, "lengths_Å": {"Fe127–C128": 2.03, "Fe127–C129": 2.03, "Fe127–C130": 2.03, "Fe127–C131": 2.03, "Fe127–C132": 2.03, "C142–Hf101": 2.87, "H147–Hf101": 2.66}, "bonded_neighbours_Å": {"Hf101": "O80 2.01, O105 2.11, O113 2.13, O95 2.14, O111 2.15, O89 2.25", "Fe127": "10 C at 2.02 to 2.03", "C128": "H133 1.08, C129 1.43, C132 1.43, Fe127 2.03", "C129": "H134 1.08, C128 1.43, C130 1.43, Fe127 2.03", "C130": "H135 1.08, C129 1.43, C131 1.43, Fe127 2.03", "C131": "H136 1.08, C130 1.43, C132 1.43, Fe127 2.03", "C132": "H137 1.08, C128 1.43, C131 1.43, Fe127 2.03", "C142": "H147 1.09, C138 1.43, C141 1.44, Fe127 2.02", "H147": "C142 1.09"}, "bader_charges_e": {"Hf101": 2.7, "Fe127": 0.85, "C128": -0.12, "C129": -0.12, "C130": -0.12, "C131": -0.12, "C132": -0.12, "C142": -0.25, "H147": 0.09, "sum over the atoms from the gas": 0.04}, "gap_eV": {"r²SCAN+rVV10": 2.83, "HSE06-D3(BJ)": 4.24}, "dipole_e_Å": 0.25}, {"state": "the path's start", "is": "a minimum", "energy_eV": -0.67, "lengths_Å": {"H124–C128": 2.64, "Fe127–O121": 3.85, "O121–H124": 0.97, "Fe127–C128": 2.05, "Fe127–C129": 2.04, "Fe127–C130": 2.03, "Fe127–C131": 2.03, "Fe127–C132": 2.04}}, {"state": "saddle 1", "is": "a saddle", "energy_eV": 1.18, "lengths_Å": {"H124–C128": 2.22, "Fe127–O121": 2.41, "O121–H124": 0.97, "Fe127–C128": 2.77, "Fe127–C129": 2.28, "Fe127–C130": 2.02, "Fe127–C131": 2.21, "Fe127–C132": 2.74}, "angles_deg": {"O121–H124–C128": 126, "Fe127–C128–H124": 58, "H124–O121–Fe127": 83, "C128–Fe127–O121": 68, "C129–Fe127–O121": 94, "C130–Fe127–O121": 121, "C131–Fe127–O121": 97, "C132–Fe127–O121": 69}, "imaginary_wavenumber_per_cm": 47, "bonded_neighbours_Å": {"O121": "H124 0.97, Hf97 2.03", "H124": "O121 0.97", "Fe127": "8 C at 2.02 to 2.28", "C128": "H133 1.08, C132 1.39, C129 1.43", "C129": "H134 1.08, C130 1.42, C128 1.43, Fe127 2.28", "C130": "H135 1.08, C129 1.42, C131 1.42, Fe127 2.02", "C131": "H136 1.08, C130 1.42, C132 1.44, Fe127 2.21", "C132": "H137 1.09, C128 1.39, C131 1.44"}, "bader_charges_e": {"O121": -1.27, "H124": 0.56, "Fe127": 0.94, "C128": -0.08, "C129": -0.15, "C130": -0.14, "C131": -0.15, "C132": -0.13}, "moments_muB": {"cell": 0.0}, "gap_eV": {"r²SCAN+rVV10": 1.8, "HSE06-D3(BJ)": 3.03}, "dipole_e_Å": -0.1}, {"state": "intermediate 1", "is": "a minimum", "energy_eV": 0.71, "lengths_Å": {"H124–C128": 2.08, "Fe127–O121": 1.94, "O121–H124": 0.98, "Fe127–C128": 3.55, "Fe127–C129": 3.09, "Fe127–C130": 2.22, "Fe127–C131": 2.29, "Fe127–C132": 3.16}}, {"state": "saddle 2", "is": "a saddle", "energy_eV": 1.23, "lengths_Å": {"H124–C128": 1.35, "Fe127–O121": 1.88, "O121–H124": 1.29, "Fe127–C128": 3.01, "Fe127–C129": 2.35, "Fe127–C130": 2.14, "Fe127–C131": 2.74, "Fe127–C132": 3.23}, "angles_deg": {"O121–H124–C128": 153, "Fe127–C128–H124": 52, "H124–O121–Fe127": 97, "C128–Fe127–O121": 58, "C129–Fe127–O121": 79, "C130–Fe127–O121": 108, "C131–Fe127–O121": 95, "C132–Fe127–O121": 70}, "imaginary_wavenumber_per_cm": 1136, "bonded_neighbours_Å": {"O121": "Fe127 1.88, Hf97 2.02", "H124": "C128 1.35", "Fe127": "O121 1.88, C138 2.10, C139 2.11, C140 2.11, C141 2.13, C142 2.14, C130 2.14, C129 2.35", "C128": "H133 1.10, H124 1.35, C132 1.46, C129 1.47", "C129": "H134 1.08, C130 1.40, C128 1.47, Fe127 2.35", "C130": "H135 1.08, C129 1.40, C131 1.45, Fe127 2.14", "C131": "H136 1.08, C132 1.37, C130 1.45", "C132": "H137 1.08, C131 1.37, C128 1.46"}, "bader_charges_e": {"O121": -1.22, "H124": 0.39, "Fe127": 1.05, "C128": -0.24, "C129": -0.11, "C130": -0.15, "C131": -0.07, "C132": -0.05}, "moments_muB": {"cell": 2.0, "Fe127": 1.92}, "gap_eV": {"r²SCAN+rVV10": 1.65, "HSE06-D3(BJ)": 3.25}, "dipole_e_Å": 0.25}, {"state": "the path's end", "is": "a minimum", "energy_eV": 0.66, "lengths_Å": {"H124–C128": 1.1, "Fe127–O121": 1.83, "O121–H124": 2.14, "Fe127–C128": 2.98, "Fe127–C129": 2.1, "Fe127–C130": 2.09, "Fe127–C131": 2.89, "Fe127–C132": 3.32}, "bonded_neighbours_Å": {"O121": "Fe127 1.83, Hf97 1.96", "H124": "C128 1.10", "Fe127": "O121 1.83, C130 2.09, C129 2.10, C140 2.14, C139 2.17, C138 2.18, C141 2.21, C142 2.27", "C128": "H133 1.10, H124 1.10, C132 1.50, C129 1.51", "C129": "H134 1.08, C130 1.41, C128 1.51, Fe127 2.10", "C130": "H135 1.08, C129 1.41, C131 1.47, Fe127 2.09", "C131": "H136 1.08, C132 1.34, C130 1.47", "C132": "H137 1.08, C131 1.34, C128 1.50"}, "bader_charges_e": {"O121": -1.22, "H124": 0.02, "Fe127": 1.09, "C128": 0.0, "C129": -0.14, "C130": -0.14, "C131": -0.04, "C132": -0.04}, "moments_muB": {"cell": 2.0, "Fe127": 2.02}, "gap_eV": {"r²SCAN+rVV10": 1.61, "HSE06-D3(BJ)": 3.16}, "dipole_e_Å": 0.5}, {"state": "the surface after the step", "is": "a minimum", "lengths_Å": {"Fe127–O121": 1.86}, "bonded_neighbours_Å": {"O121": "Fe127 1.86, Hf97 1.96", "Fe127": "O121 1.86, O109 2.03, C142 2.24, C141 2.24, C138 2.27, C140 2.33, C139 2.33"}, "bader_charges_e": {"O121": -1.26, "Fe127": 1.2}, "moments_muB": {"cell": 4.0, "Fe127": 3.44, "O121": 0.16}, "gap_eV": {"r²SCAN+rVV10": 1.6, "HSE06-D3(BJ)": 3.22}, "band_edges_from_the_vacuum_eV": {"r²SCAN+rVV10": {"highest_filled": -4.47, "lowest_empty": -2.87}, "HSE06-D3(BJ)": {"highest_filled": -5.28, "lowest_empty": -2.06}}, "dipole_e_Å": -0.01, "other_bonds_since_the_reactants": "O109–Fe127 formed"}, {"state": "the leaving gas", "is": "a molecule of C₅H₆", "lengths_Å": {"H124–C128": 1.1}, "bonded_neighbours_Å": {"H124": "C128 1.10", "C128": "H124 1.10, H133 1.10, C132 1.50, C129 1.50", "C129": "H134 1.08, C130 1.35, C128 1.50", "C130": "H135 1.08, C129 1.35, C131 1.46", "C131": "H136 1.08, C132 1.35, C130 1.46", "C132": "H137 1.08, C131 1.35, C128 1.50"}, "bader_charges_e": {"H124": 0.03, "C128": 0.02, "C129": -0.05, "C130": -0.04, "C131": -0.04, "C132": -0.05}, "homo_lumo_gap_eV": {"r²SCAN+rVV10": 4.15, "HSE06-D3(BJ)": 5.0}}]}, "structures": {"about": "Positions in Å of the reacting groups and the atoms that hold them, with the vacuum along +z. The slab is periodic in its plane, so two bonded atoms may be printed a cell apart. The minima and saddles are r²SCAN+rVV10's.", "the path's start": "Hf97 8.25 9.28 14.80; O121 7.96 8.71 16.73; H124 8.72 8.72 17.33; Fe127 10.59 9.14 19.52; C128 9.81 10.78 18.58; C129 10.97 11.13 19.33; C130 10.73 10.78 20.69; C131 9.42 10.22 20.78; C132 8.85 10.21 19.47; H133 9.64 10.95 17.52; H134 11.88 11.56 18.93; H135 11.43 10.89 21.50; H136 8.96 9.82 21.67; H137 7.88 9.83 19.20; C138 10.37 7.31 18.62; C139 10.41 7.18 20.04; C140 11.65 7.72 20.50; C141 12.37 8.18 19.36; C142 11.59 7.93 18.20; H143 9.56 6.98 17.99; H144 9.62 6.77 20.66; H145 11.96 7.80 21.53; H146 13.33 8.68 19.38; H147 11.86 8.24 17.21", "saddle 1": "Hf97 8.27 9.29 14.80; O121 8.03 8.89 16.78; H124 7.19 9.23 17.12; Fe127 8.71 9.08 19.08; C128 6.95 11.09 18.32; C129 8.01 11.24 19.27; C130 7.76 10.34 20.35; C131 6.71 9.47 19.93; C132 6.16 10.01 18.72; H133 6.85 11.68 17.43; H134 8.73 12.04 19.28; H135 8.23 10.36 21.32; H136 6.25 8.71 20.54; H137 5.28 9.63 18.21; C138 9.85 7.42 18.43; C139 9.24 7.17 19.69; C140 9.72 8.15 20.60; C141 10.60 9.02 19.89; C142 10.68 8.56 18.54; H143 9.63 6.85 17.54; H144 8.54 6.38 19.91; H145 9.44 8.25 21.64; H146 11.10 9.88 20.29; H147 11.28 8.99 17.75", "saddle 2": "Hf97 8.26 9.29 14.80; O121 7.86 8.99 16.75; H124 6.78 9.67 16.94; Fe127 8.50 9.06 18.52; C128 5.97 10.46 17.67; C129 7.10 10.95 18.50; C130 7.13 10.21 19.69; C131 6.01 9.28 19.66; C132 5.30 9.48 18.51; H133 5.41 11.25 17.16; H134 7.69 11.82 18.25; H135 7.68 10.49 20.57; H136 5.80 8.55 20.43; H137 4.41 8.93 18.21; C138 9.84 7.45 18.37; C139 9.04 7.29 19.53; C140 9.29 8.41 20.37; C141 10.25 9.25 19.73; C142 10.60 8.65 18.49; H143 9.83 6.76 17.54; H144 8.35 6.49 19.73; H145 8.82 8.60 21.32; H146 10.63 10.19 20.10; H147 11.29 9.04 17.76", "the path's end": "Hf97 8.25 9.27 14.87; O121 7.98 8.78 16.74; H124 6.16 9.88 16.95; Fe127 8.58 9.14 18.44; C128 6.05 10.59 17.79; C129 7.43 10.90 18.33; C130 7.47 10.44 19.66; C131 6.20 9.77 19.96; C132 5.37 9.87 18.91; H133 5.54 11.50 17.45; H134 8.02 11.72 17.94; H135 8.14 10.81 20.42; H136 5.99 9.27 20.90; H137 4.38 9.45 18.83; C138 9.92 7.43 18.38; C139 9.11 7.36 19.54; C140 9.41 8.51 20.31; C141 10.44 9.25 19.62; C142 10.77 8.56 18.46; H143 9.86 6.71 17.57; H144 8.40 6.59 19.78; H145 8.98 8.76 21.26; H146 10.87 10.18 19.96; H147 11.49 8.87 17.71"}, "notes_on_the_results": {"doubts": ["A lower electronic state turned up at the path's end, and was relaxed there. The path itself was followed in a higher one.", "The total spin changes between intermediate 1 and saddle 2. The crossing between the spin states wasn't calculated, and may lie higher or slow the step.", "The total spin changes between the path's end and the products apart. The crossing between the spin states wasn't calculated, and may lie higher or slow the step.", "The single point of saddle 2, whose energy is the one used, lies 0.07 eV below the run that made its structure, so the two are probably in different electronic states.", "The program warned of the electronic state or energy of saddle 2 (changed spin)."]}, "run_times": ["search for the step's paths with the learned potential PET-MAD and D3(BJ) (147 atoms): 12,894 s on 16 vCPUs (AMD EPYC).", "first guesses at the step's saddles with the learned potential PET-MAD and D3(BJ) (147 atoms): 666 s on 16 vCPUs (AMD EPYC).", "searches for saddles and their ends with a learned potential, and not DFT, 3 runs (147 atoms): 28 to 691 s each on one shared H100.", "turning groups about their bonds, with no energies: 3 s on 4 vCPUs (Intel Xeon).", "relaxations with a learned potential, and not DFT, 2 runs (136 to 147 atoms): 29 to 74 s each on one shared H100.", "checks of the proposed structures with the learned potential PET-MAD and D3(BJ), 2 runs (147 atoms): 72 to 2,721 s each on 8 vCPUs (AMD EPYC, Intel Xeon).", "r²SCAN+rVV10 relaxation in our DFT code, with the learned potential PET-MAD choosing the steps, 15 runs (126 to 147 atoms): 46 to 2,188 s each on 16 vCPUs (AMD EPYC, Intel Xeon).", "r²SCAN+rVV10 single point in our DFT code, with a search for lower electronic states, 25 runs (126 to 147 atoms): 105 to 2,382 s each on 16 vCPUs (AMD EPYC, AMD EPYC 9755, Intel Xeon, Intel Xeon 6975P-C, Intel Xeon Platinum 8259CL).", "r²SCAN+rVV10 relaxation of a molecule in our DFT code, with the learned potential PET-MAD choosing the steps, 3 runs (11 to 21 atoms): 42 to 92 s each on 8 vCPUs (AMD EPYC, Intel Xeon).", "r²SCAN+rVV10 single point of a molecule in our DFT code, with a search for lower electronic states, 3 runs (11 to 21 atoms): 53 to 186 s each on 8 vCPUs (AMD EPYC, Intel Xeon).", "r²SCAN+rVV10 search for saddles and their ends in our DFT code, with the learned potential PET-MAD choosing the steps, 6 runs (147 atoms): 2,509 to 21,897 s each on 16 vCPUs (AMD EPYC, Intel Xeon).", "search for the lowest product with the learned potential PET-MAD and D3(BJ) (147 atoms): 601 s on 16 vCPUs (AMD EPYC).", "rev-vdW-DF2 single point in our DFT code, with a search for lower electronic states, 2 runs (126 to 136 atoms): 72 to 98 s each on 16 vCPUs (AMD EPYC).", "RPBE single point in our DFT code, with a search for lower electronic states, 2 runs (126 to 136 atoms): 60 to 331 s each on 16 vCPUs (AMD EPYC, Intel Xeon).", "HSE06-D3(BJ) single point in our DFT code, with a search for lower electronic states (136 atoms): 43 s on one H100.", "ωB97M-V single point in our DFT code, with a search for lower electronic states (136 atoms): 123 s on one H100.", "rev-vdW-DF2 single point of a molecule in our DFT code, with a search for lower electronic states, 2 runs (11 to 21 atoms): 20 to 29 s each on 8 vCPUs (AMD EPYC, AMD EPYC 9755).", "RPBE single point of a molecule in our DFT code, with a search for lower electronic states, 2 runs (11 to 21 atoms): 10 to 17 s each on 8 vCPUs (AMD EPYC).", "HSE06-D3(BJ) single point of a molecule in our DFT code, with a search for lower electronic states (21 atoms): 20 s on one H100.", "ωB97M-V single point of a molecule in our DFT code, with a search for lower electronic states (21 atoms): 46 s on one H100.", "HSE06-D3(BJ) single point of a molecule in our DFT code, with a search for lower electronic states (11 atoms): 30 s on 8 vCPUs (AMD EPYC).", "ωB97M-V single point of a molecule in our DFT code, with a search for lower electronic states (11 atoms): 94 s on 8 vCPUs (AMD EPYC).", "HSE06-D3(BJ) single point in our DFT code, with a search for lower electronic states (126 atoms): 18 s on one H200.", "ωB97M-V single point in our DFT code, with a search for lower electronic states (126 atoms): 56 s on one H200.", "rev-vdW-DF2 single points on 5 structures in our DFT code, with a search for lower electronic states (147 atoms): 1,588 s on 16 vCPUs (Intel Xeon).", "RPBE single points on 5 structures in our DFT code, with a search for lower electronic states (147 atoms): 4,232 s on 16 vCPUs (Intel Xeon).", "HSE06-D3(BJ) single points on 5 structures in our DFT code, with a search for lower electronic states (147 atoms): 273 s on one H100.", "ωB97M-V single points on 5 structures in our DFT code, with a search for lower electronic states (147 atoms): 647 s on one H100.", "r²SCAN+rVV10 force constants by finite differences in our DFT code, 6 runs (126 to 147 atoms): 236 to 7,438 s each on 16 vCPUs (AMD EPYC, Intel Xeon).", "r²SCAN+rVV10 force constants by finite differences in our DFT code, 2 runs (11 to 21 atoms): 192 to 305 s each on 8 vCPUs (AMD EPYC)."]}